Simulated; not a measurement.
{"material": "amorphous Ge₁₄Se₈₆", "family": "selector and phase-change alloys", "design": {"base": "Se", "second": "Ge", "second_percent": 14, "third": null, "third_percent": 0, "fourth": null, "fourth_percent": 0}, "nominal_atomic_percent": {"Ge": 14.0, "Se": 86.0}, "method": "One cell of this glass, which learned potentials quenched from the melt and DFT then relaxed. One cell's values scatter about the glass's. The melts were cooled under a load, which was chosen to bring six trial glasses near their measured densities. So fast a quench leaves more disorder than a real glass has, and the composition may really crystallise or unmix. VASP then calculated the cells in r²SCAN+rVV10 at one k-point, without spin. A cell counts as relaxed if no force is over 0.15 eV/Å. A learned potential proposes how the ions follow a strain or a field, and directions in which it slides are pinned. That can leave one cell's modulus a fifth too high. The moduli are Voigt's averages, an upper bound. Neighbours are counted within 0.4 Å of the sum of their covalent radii but not across four-membered rings, and their means are over the atoms. The mean bond length averages each kind of bond's median. The formation energy is from the elements' crystals and molecules, whose runs had their own cutoff and k-meshes, with no correction. The electrons' responses are plain r²SCAN's. The spectrum is of independent electrons on a finer mesh, with the empty bands raised by HSE06's shift. Tauc's line is fitted where α is 100,000 to 400,000 per cm. The index is at 1550 nm, from that spectrum alone. The index leaves out the defects' absorption, below the Tauc gap or under 0.25 eV in r²SCAN. A nearly gapless cell's index can be a fifth from the others'.", "check_against_measurements": {"summary": "Against measurements on chalcogenide films and glasses, this method's mean error, and its root-mean-square error in a change, were: density 3% low and 4% (32 cases, and 1 with no value); Young's modulus 14% low and 20% (32 cases); index 7% high and 11% (18 cases); dielectric constant κ 4% high and 24% (8 cases, and 2 with no value); Tauc gap 22% low and 29% (27 cases). Over amorphous materials of all sorts, they were 1% high and 2% for 50 bond lengths, and 1% high and 13% for 53 coordination numbers. Between like materials the Tauc gap did no better than predicting no change. There were too few cases to judge dielectric constant κ. No formation energy or thermal conductivity was compared.", "properties": {"density": {"bar": "met", "least_change_taken_as_resolved": "10%"}, "Young's modulus": {"bar": "missed, with an error in a change of 20%, against a bar of 13% and 44% for predicting no change", "least_change_taken_as_resolved": "22%"}, "refractive index": {"bar": "missed, with an error in a change of 11%, against a bar of 3.5% and 22% for predicting no change", "least_change_taken_as_resolved": "13%"}, "mean bond length": {"bar": "missed, with an error in a change of 2.7% among films, against a bar of 2% and 22% for predicting no change", "least_change_taken_as_resolved": "4%"}, "mean coordination number": {"bar": "missed, with an error in a change of 13% (15% among films), against a bar of 10% and 69% for predicting no change", "least_change_taken_as_resolved": "17%"}}, "failed": {"Tauc gap, between like materials": "an error in a change of 29%, against a bar of 9% and 24% for predicting no change"}}, "atoms_in_the_cell": {"Ge": 14, "Se": 86}, "density_g_per_cm3": 4.195, "youngs_modulus_gpa": 11.425, "mean_coordination": 2.28, "mean_bond_length_angstrom": 2.369, "formation_energy_ev_per_atom": -0.043, "static_dielectric_constant": 7.521, "refractive_index": 2.486, "tauc_gap_ev": 1.675, "bulk_modulus_gpa": 11.094, "shear_modulus_gpa": 4.3, "electronic_dielectric_constant": 6.205, "hse06_gap_between_levels_at_gamma_ev": 2.024, "failures": [], "structure_from_the_learned_potential": {"cubic_cell_side_angstrom": 14.543, "positions_angstrom": {"Ge": [[12.68, 11.223, 5.781], [6.728, 13.576, 3.837], [8.844, 5.865, 2.546], [11.033, 12.443, 14.111], [5.77, 3.138, 8.575], [2.98, 4.861, 7.026], [8.411, 1.716, 7.966], [8.715, 9.884, 13.708], [5.282, 6.616, 5.296], [0.495, 6.942, 8.752], [14.008, 14.356, 5.283], [9.661, 6.411, 13.757], [5.393, 0.557, 0.684], [13.703, 12.342, 11.868]], "Se": [[6.798, 8.398, 5.232], [11.849, 12.198, 3.747], [8.301, 3.539, 11.775], [9.013, 5.742, 11.555], [2.601, 2.926, 13.012], [5.244, 9.77, 14.179], [14.396, 7.251, 11.021], [11.517, 5.443, 4.548], [5.207, 0.362, 12.861], [14.053, 3.106, 4.137], [7.672, 7.354, 8.862], [13.113, 6.989, 7.323], [6.012, 3.638, 12.29], [9.713, 11.081, 0.96], [8.182, 11.766, 4.328], [2.822, 7.361, 12.908], [0.585, 10.829, 10.751], [14.084, 9.418, 1.894], [6.891, 2.428, 0.842], [9.128, 0.604, 5.979], [11.444, 6.325, 8.856], [5.102, 11.973, 9.167], [3.3, 1.048, 1.683], [0.826, 10.446, 7.534], [12.321, 4.394, 9.819], [3.256, 7.354, 4.282], [8.726, 1.28, 0.015], [2.155, 14.224, 7.72], [6.453, 5.818, 2.246], [0.111, 9.998, 5.299], [2.094, 8.542, 7.954], [13.948, 2.307, 0.772], [9.854, 8.039, 2.625], [0.134, 7.429, 2.968], [7.792, 11.496, 6.644], [9.89, 4.652, 0.748], [1.42, 4.748, 8.78], [11.88, 2.653, 8.296], [11.755, 12.397, 10.467], [9.295, 4.654, 4.528], [4.014, 12.83, 12.768], [2.771, 11.587, 2.082], [11.714, 14.472, 0.615], [4.098, 2.768, 6.908], [4.739, 13.582, 5.124], [12.871, 3.862, 2.3], [0.841, 4.387, 12.696], [6.41, 13.14, 1.509], [7.95, 7.826, 0.12], [6.762, 11.032, 12.909], [4.698, 6.372, 7.592], [13.38, 3.198, 13.292], [5.102, 7.67, 13.056], [4.468, 10.416, 3.291], [10.017, 12.947, 11.974], [5.95, 4.59, 4.188], [3.284, 3.223, 0.747], [3.381, 12.846, 10.549], [0.695, 5.966, 1.207], [9.927, 0.521, 1.96], [12.483, 1.613, 5.113], [11.544, 7.837, 13.508], [10.311, 9.209, 12.062], [10.287, 1.267, 9.347], [5.036, 9.674, 9.611], [0.225, 14.399, 12.299], [14.204, 0.958, 10.262], [11.183, 10.093, 7.231], [8.516, 7.708, 6.72], [2.902, 6.417, 0.594], [7.589, 1.235, 4.316], [13.997, 13.044, 3.312], [9.826, 12.002, 7.614], [7.787, 3.966, 7.61], [13.351, 9.262, 10.483], [13.083, 11.308, 13.884], [4.294, 11.295, 5.441], [11.099, 7.759, 4.631], [1.687, 1.416, 9.221], [7.326, 9.298, 10.121], [5.063, 4.573, 10.348], [2.065, 5.373, 4.88], [1.58, 10.024, 0.866], [6.475, 0.923, 9.107], [1.664, 0.637, 5.628], [13.289, 13.088, 7.133]]}}, "structure_relaxed_by_dft": {"cubic_cell_side_angstrom": 14.566, "positions_angstrom": {"Ge": [[12.553, 11.302, 5.893], [6.7, 13.562, 4.0], [8.993, 5.875, 2.553], [11.176, 12.603, 14.181], [5.751, 3.108, 8.604], [2.97, 4.824, 6.987], [8.415, 1.708, 7.962], [8.803, 9.963, 13.708], [5.284, 6.671, 5.333], [0.5, 6.991, 8.702], [13.934, 14.359, 5.108], [9.672, 6.499, 13.707], [5.193, 0.367, 0.849], [13.948, 12.452, 11.864]], "Se": [[6.77, 8.489, 5.278], [11.635, 12.094, 3.818], [8.371, 3.55, 11.832], [8.922, 5.795, 11.539], [2.74, 2.799, 13.099], [5.37, 9.944, 14.405], [0.099, 7.214, 11.038], [11.814, 5.38, 4.344], [5.228, 0.204, 13.031], [14.261, 2.885, 3.53], [7.577, 7.424, 8.852], [13.05, 7.344, 7.449], [6.074, 3.528, 12.325], [9.886, 11.102, 0.911], [8.166, 11.749, 4.488], [2.902, 7.392, 13.244], [0.809, 10.808, 10.897], [14.154, 9.25, 1.66], [6.55, 2.312, 1.206], [9.139, 0.591, 5.985], [11.422, 6.524, 8.961], [4.957, 12.083, 9.167], [2.95, 0.722, 1.596], [0.773, 10.47, 7.597], [12.288, 4.482, 9.675], [3.22, 7.354, 4.359], [8.535, 1.287, 0.522], [2.106, 14.085, 7.422], [6.598, 5.857, 2.308], [14.514, 10.051, 5.392], [2.101, 8.571, 7.863], [13.721, 2.132, 14.44], [10.068, 8.031, 2.699], [0.121, 7.373, 2.949], [7.749, 11.43, 6.785], [9.879, 4.711, 0.638], [1.206, 4.718, 8.562], [11.835, 2.791, 8.081], [11.974, 12.308, 10.533], [9.603, 4.549, 4.433], [3.877, 12.806, 12.8], [2.564, 11.662, 2.358], [11.434, 0.067, 0.837], [4.058, 2.694, 6.963], [4.935, 13.731, 5.529], [12.921, 3.482, 1.711], [1.312, 4.522, 12.57], [6.26, 13.006, 1.725], [8.036, 7.937, 0.133], [6.814, 11.115, 12.985], [4.69, 6.313, 7.64], [13.619, 3.627, 12.728], [5.161, 7.828, 13.281], [4.244, 10.54, 3.671], [10.392, 13.251, 12.0], [6.058, 4.674, 4.26], [3.064, 2.976, 0.925], [3.264, 12.997, 10.582], [0.847, 5.781, 1.357], [9.697, 0.247, 2.375], [12.655, 1.779, 4.873], [11.57, 7.887, 13.316], [10.244, 9.253, 11.933], [10.394, 1.338, 9.24], [4.953, 9.785, 9.612], [0.406, 0.023, 12.027], [14.256, 0.963, 9.985], [11.16, 10.211, 7.483], [8.47, 7.682, 6.695], [3.054, 6.334, 0.846], [7.549, 1.242, 4.357], [13.765, 12.907, 3.233], [9.727, 12.08, 7.809], [7.751, 3.94, 7.577], [13.536, 9.25, 10.874], [13.372, 11.727, 14.038], [4.057, 11.504, 5.757], [11.28, 7.634, 4.696], [1.687, 1.362, 8.834], [7.247, 9.355, 10.142], [5.079, 4.507, 10.423], [2.233, 5.232, 4.745], [1.716, 10.045, 0.943], [6.504, 0.912, 9.154], [1.679, 0.356, 5.27], [13.141, 13.301, 7.063]]}}, "run_times": ["melt and quench on a learned NEP in LAMMPS, and an anneal on PET-MAD-S 1.6, 6 runs (100 atoms): 699 to 1,365 s each on 4 vCPUs (AMD EPYC, Intel Xeon).", "r²SCAN+rVV10 relaxation in VASP, 6 runs (100 atoms): 446 to 1,259 s each on 16 vCPUs (AMD EPYC, Intel Xeon).", "r²SCAN response to a field in VASP, 4 runs (100 atoms): 1,027 to 1,659 s each on 16 vCPUs (AMD EPYC, Intel Xeon).", "r²SCAN+rVV10 force constants in VASP, 4 runs (100 atoms): 539 to 782 s each on 16 vCPUs (AMD EPYC).", "r²SCAN+rVV10 elastic constants in VASP, 6 runs (100 atoms): 654 to 1,096 s each on 16 vCPUs (AMD EPYC, Intel Xeon).", "HSE06 levels in VASP, 4 runs (100 atoms): 223 to 268 s each on 16 vCPUs (AMD EPYC, Intel Xeon).", "r²SCAN optical spectrum in VASP, 4 runs (100 atoms): 418 to 895 s each on 16 vCPUs (AMD EPYC, Intel Xeon)."]}